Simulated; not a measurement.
{"film": "amorphous Ga–Zn oxide (Ga:Zn = 1:5)", "defect": "one added H", "method": "Plane-wave PAW DFT in VASP 6.6.1, with the potentials In_d, Ga_d_GW, Zn, O and H, at 450 eV, in a periodic amorphous cell of about 72 metal atoms, made self-consistent at the one k-point (¼, ¼, ¼). Each run begins with a rough one in PBEsol, which in a charged cell gives a BRMIX warning, as it starts from neutral atoms. Every run is a single point at a structure that r²SCAN relaxed in our DFT code, in a cell that a learned potential had quenched. A defect's structure is a minimum from a search about one site. It needn't be the lowest there, nor its charge the stable one. The cell has one defect for about 100 O, and a uniform background cancels any charge. Its O are matched to the perfect film's by the least movement, which also names any vacant site, and a distance from the defect is from the nearest of that site and its H. r²SCAN and LAK are meta-GGAs, and HSE06 is a screened hybrid. A shift is a core electron's binding energy, as XPS sees it, less its element's mean in the perfect cell. An initial-state shift has no hole, and is that of the depth of r²SCAN's 1s level, for the metals too. A shift with the hole comes from the cost in total energy of taking an electron from one atom's O 1s, In 3d, Ga 2p or Zn 2p shell and out of the cell, while the valence electrons relax, without spin, and the atoms and the other core electrons are held. That cost less the 1s level's depth is set against its mean over eight O, or two atoms of that metal, drawn at random from the perfect cell, and the difference is added to the initial-state shift. A defect's cell is aligned with the perfect one on the levels of the half of the atoms that lie furthest from the defect. The atoms described are any hydroxyl's O, the nearest metal to any H on metal and, where electrons are trapped, the nearby metal or pair of metals whose spheres gain most s electrons in r²SCAN. Beside an H, those must also match the metals that hold the electrons in our DFT code. If that leaves no O or no metal, the most changed one is added, which is that within 4 Å whose 1s level the defect moves most, up or down. In, Ga and Zn count as bonded to O within 2.65, 2.35 and 2.5 Å, and to H within 2.45, 2.2 and 2.25, and H to O within 1.3.", "film's_making": "The film is modelled by 7 cubic, periodic and stoichiometric cells of 150 atoms, with no surface and no hydrogen of their own. A learned potential cooled each from a melt, at 30 K/ps from 1,900 to 700 K, at no pressure. Most compositions were cooled more slowly, but those like this one then tend to crystallise. 1 more of this film's cells was dropped for beginning to crystallise. r²SCAN relaxed the cells to zero pressure, though a cube keeps a shear stress of about 1 GPa, and aged them: it put a vacancy (neutral, and +2) or a proton at each O, or a hydride beside each metal atom, relaxed, undid that and relaxed again, and kept any form that was over 0.04 eV lower with no O–O or metal–metal bond. A wider search can still find lower ones. A sputtered or ALD film isn't made so, and its structure may differ.", "known_errors": "An initial-state shift can have the wrong sign beside a defect: in our first 450 or so defects, r²SCAN's hole added 0.4 to 1.0 eV at a hydroxyl, and took 0.3 to 1.0 eV from a metal with trapped electrons, 0.2 ± 0.1 from a hydride's metal and 0.1 ± 0.2 from an O beside a vacancy. Beside a charged defect that was alone, with no free carriers, the shifts would be roughly 0.2 eV higher for each positive charge and lower for each negative one, which can be 100% of them, and that isn't added. The few drawn atoms leave the zero of the shifts with a hole unsure by about 0.04 eV, or 8% of a shift of 0.5 eV. In five defects' cells, a cutoff of 600 eV or four k-points moved r²SCAN's shifts by at most 0.01 eV, or 2% of their mean size. Between gases, such shifts were within about 5% of those of PySCF with all electrons, though each metal had only two or three gases. No larger cell was tried, and no second code has repeated a film.", "lab_check": "Against hydroxyls' measured O 1s shifts in eight crystalline hydroxides and oxyhydroxides, r²SCAN's were 14% (0.16 eV) off on average, mostly too small, which passes our bar of 25%. LAK's and HSE06's were 12% off. In amorphous InGaZnO₄, ZnGa₂O₄ and ZnAl₂O₄, seven separations of O 1s from a metal's line, less the same in that metal's own oxide, were 92% (0.23 eV) off in r²SCAN, which misses that bar, though the sources themselves scatter by 0.1 to 0.3 eV. The shifts of metal–metal bonds in GaSe and InSe had the right sign and were 33% too small, but are too few for a test. No shift at a vacancy or a hydride was checked.", "series": "XPS shifts: added H atoms in amorphous Ga–Zn oxide (Ga:Zn = 1:5)", "cell": {"name": "cell 3, site 119", "atoms_with_no_defect": "Ga12 Zn60 O78", "side_Å": 12.41, "film's_density_g/cm³": 5.27}, "charge": "+1", "hydrogen_is": "a hydroxyl", "atoms_within_4_Å_of_the_defect_or_described_below,_by_their_numbers_in_this_cell,_xyz_in_Å": "H 150: 0.00 0.00 0.00; O 147: 0.80 -0.42 -0.35; O 119: -0.94 2.26 0.75; Zn 42: 0.62 -2.29 -1.06; Zn 66: 1.91 0.85 -1.61; Zn 54: 2.38 -0.78 0.92; O 102: -1.26 -2.44 -0.38; Zn 17: -1.01 2.64 -1.17; O 93: 0.71 2.29 -2.05; O 105: 3.23 0.58 -0.21; Ga 8: -2.62 -1.69 -1.35; O 133: 2.48 -2.57 -0.03; O 108: -2.02 -0.92 -2.93; O 135: -2.65 1.90 -1.78; Ga 6: -2.55 2.62 1.50; O 141: -2.83 -0.88 2.61", "about_this_form": ["The film doesn't go back once this defect is undone, so its changes include a lasting rearrangement."], "atoms": [{"line": "O 1s of atom 147", "is": "a hydroxyl's O", "neighbours_(and_how_many_O_each_metal_has)": "Zn at 2.01 Å (4 O), Zn at 2.06 Å (4 O), Zn at 2.10 Å (4 O); H at 0.968 Å", "from_the_defect_Å": 0.97, "in_the_perfect_film": "Zn at 1.95 Å (5 O), Zn at 1.98 Å (4 O), Zn at 1.99 Å (4 O), Zn at 2.02 Å (4 O)", "moved_from_there_Å": 0.12, "initial-state_shift_in_r²SCAN_eV": 0.82, "of_which_the_change_from_the_perfect_film_eV": 1.05, "shift_with_the_hole_eV": {"r²SCAN": 1.6, "LAK": 1.69, "HSE06": 1.64}}, {"line": "Zn 2p of atom 42", "is": "the most changed metal within 4 Å", "neighbours": "O at 1.89, 2.00, 2.01 and 2.14 Å; nearest metal Ga at 2.97 Å", "from_the_defect_Å": 2.6, "in_the_perfect_film": "O at 1.91, 1.95, 2.01, 2.22 and 2.48 Å; nearest metal Ga at 2.96 Å", "moved_from_there_Å": 0.14, "initial-state_shift_in_r²SCAN_eV": 0.21, "of_which_the_change_from_the_perfect_film_eV": 0.34, "shift_with_the_hole_eV": {"r²SCAN": 0.34, "LAK": 0.4, "HSE06": 0.4}}], "other_atoms_within_4_Å": {"columns": "the atom (and its neighbours), its distance from the defect in Å, its initial-state shift in r²SCAN, and the change in that from the perfect film, in eV", "rows": ["O 119 (GaZn2) 2.56 -0.63 -0.13", "Zn 66 (4 O) 2.64 0.07 0.07", "Zn 54 (4 O) 2.67 0.46 0.33", "O 102 (Ga2Zn) 2.77 0.34 0.32", "Zn 17 (4 O) 3.06 -0.38 0.07", "O 93 (Zn4) 3.15 -0.03 0.10", "O 105 (Zn4) 3.29 0.01 0.28", "Ga 8 (4 O, was 5 O) 3.40 0.32 0.17", "O 133 (GaZn3) 3.57 0.69 0.30", "O 108 (GaZn2, was GaZn3) 3.68 0.35 0.17", "O 135 (Zn3, was GaZn3) 3.71 -0.67 -0.93", "Ga 6 (4 O) 3.95 -0.22 -0.07", "O 141 (Zn3) 3.95 -0.52 -0.01"]}, "initial-state_shifts_in_r²SCAN_of_the_cell's_77_O_other_than_a_hydroxyl's": {"mean_change_from_the_perfect_film_of_the_8_within_4_Å_eV": 0.01, "greatest_eV": {"here": 0.73, "at_the_same_sites_in_the_perfect_film": 0.77}, "number_over_+0.8_eV": {"here": 0, "at_the_same_sites_in_the_perfect_film": 0}}, "rough_addition_to_the_shifts_beside_the_defect_if_it_were_alone,_with_no_background_or_free_carriers,_as_a_point_charge_in_the_film's_calculated_static_permittivity_eV": 0.24, "mean_seconds_for_one_hole_on_16_vCPUs,_with_the_last_two_starting_from_r²SCAN's_orbitals": {"the start in PBEsol": 146, "r²SCAN": 168, "LAK": 198, "HSE06": 1746}, "run_times": ["r²SCAN ground state, with core levels and field gradients, in VASP, 2 runs (150 to 151 atoms): 329 to 369 s each on 16 vCPUs (AMD EPYC, Intel Xeon).", "single points with a core hole in r²SCAN, then LAK, then HSE06, in VASP, 2 runs (151 atoms): 2,230 to 2,289 s each on 16 vCPUs (AMD EPYC, Intel Xeon).", "LAK ground state, with core levels and field gradients, in VASP (151 atoms): 742 s on 16 vCPUs (Intel Xeon).", "HSE06 ground state, with core levels and field gradients, in VASP (151 atoms): 1,590 s on 16 vCPUs (Intel Xeon)."]}